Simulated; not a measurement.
{"material": "Lu on Cd₂SeTe(110)", "family": "semiconductors under one contact", "design": {"semiconductor": "Cd2SeTe", "face": "(110)", "contact": "Lu"}, "name": "Lu on Cd₂SeTe(110)", "semiconductor": "Cd2SeTe", "semiconductor_face": "(110)", "contact": "Lu", "contact_structure": "hcp", "contact_space_group": "P6_3/mmc", "spin": "none, so any magnetic order is left out", "terminating_element": null, "segregated_element": null, "method": "Periodic cells of alternating semiconductor and contact, each with two interfaces and its own orientation of the contact, which takes the strain. The learned potential PET-MAD chose each cell's endings and arrangement. Our DFT code then relaxed all but the semiconductor's middle in r²SCAN (PAW, 480 eV). A barrier joins r²SCAN's Fermi level to the bulk's HSE06 band edges through the electrostatic potential in that middle, with spin–orbit coupling in the valence edge. It and the interface energy are means of the cell's two interfaces. The interface energy is against the bulk semiconductor and the strained contact, whose strain energy is the learned potential's, at the chemical potentials given, which are in the middle of any range that is left free, and against the pure element for any added atoms. That with no reservoir has each cell at the potentials that favour it least, of those that the two crystals allow with the difference between the two mixed elements held as given. A relaxation has settled once its forces are under 0.12 eV/Å and the next step promises under 0.03 eV, or once they are under 0.35 eV/Å and two steps have gained under 0.03 eV.", "check_against_measurements": {"summary": "The calculated electron barriers were compared with 84 published values, for cleanly laid metals and a few silicides on 16 semiconductors, and their difference between two semiconductors under one contact was 0.42 eV off (root mean square), or 0.38 eV without two partly finished cases. Diamond, SiC, GaN and ZnO were then set aside, as their barriers had been 0.6 to 1.2 eV off in separate checks of changing the contact, and on the other eleven it was 0.30 eV off, against 0.58 eV for predicting none, with barriers that were 0.16 eV too low on average, and nearly 0.4 eV on ZnS, ZnTe and CdTe. The difference between two contacts on one III–V crystal was worse than predicting none, and so was that between two nitrides or other such compounds on Si or Ge. On Ge, counting a later comparison, six of the seven contacts that were calculated under 0.35 eV measure 0.49 to 0.60. The ordered alloys, InAs, GaSb, AlSb, AlP, BP, BAs, BeTe, CdSe, the polar faces of CdS, compound contacts on any of these but Si and Ge, hole barriers, interface energies and the effect of changing the face are unchecked.", "properties": {"electron barrier": {"bar": "missed, with an error in a change of 0.42 eV, against a bar of 0.40 and 1.50 for predicting no change, once two partly finished cases are counted", "least_change_taken_as_resolved": "0.45 eV"}}, "failed": {"a barrier's change between two contacts on one III–V crystal": "an error in a change of 0.22 eV, against a bar of 0.40 and 0.17 for predicting no change", "a barrier's change between two nitrides or other such compounds on Si or Ge": "an error in a change of 0.36 eV, against a bar of 0.40 and 0.26 for predicting no change"}}, "known_limit": "Where our DFT code holds a lanthanide's 4f shell in the core, it uses pslibrary's PAW files with an added f projector. That projector was set by agreement with VASP, so a repeat in VASP isn't wholly independent.", "notes": ["the 4f electrons of Lu are held in the core, as for a trivalent atom", "every interface is clean and at 0 K; the search lets the outer 3 to 4 Å of each crystal mix, which for a reactive metal can take up most or all of the contact, as that may be only 11 Å thick", "the search is short and can miss the lowest arrangement, and the barriers have no image lowering or band bending", "the k-mesh is shifted to leave out the zone's centre, so states at a band's very edge aren't sampled; a negative barrier means that the Fermi level lies in the band, and its size is rough", "VASP supplied the band edges' small steps from the k-mesh to the true extrema, and the spin–orbit shift", "the two mixed elements' chemical potentials differ as the energies of formation of CdSe and CdTe do, or as nearly as the contact allows", "Cd₂SeTe is an ordered crystal, which stands for the alloy with equal parts", "a parent compound's calculated gap is 0.2 to 0.4 eV too narrow, so this crystal's is probably narrower than the real alloy's"], "caution": "Some of these results are doubtful; see the notes after them.", "electron_barrier_eV": -0.34, "hole_barrier_eV": 1.44, "hse06_band_gap_eV": 1.1, "interface_energy_J_per_m2": -2.75, "interface_energy_with_no_reservoir_J_per_m2": -2.2, "values_are": "means over the cells", "cells_without_a_result": 0, "barrier_standard_error_eV": 0.14, "barrier_standard_error_is": "from the 0.14 eV by which such a contact's cells usually scatter", "chemical_potentials_against_the_elements_eV": {"Cd": -0.55, "Se": -0.95, "Te": -0.55, "Lu": 0.0}, "cells": [{"contact_face": "(10-10)", "contact_strains_percent": [4.2, -5.4], "area_angstrom2": 56.9, "formula": "Cd21Lu25Se16Te12", "electron_barrier_eV": -0.34, "hole_barrier_eV": 1.44, "interface_energy_J_per_m2": -2.75, "rough_electron_barriers_at_the_semiconductors_upper_and_lower_faces_from_the_field_in_its_middle_eV": [-0.25, -0.44], "depth_of_the_deepest_atom_whose_bonding_differs_from_the_bulks_angstrom": 4.5, "k_mesh": [4, 4, 1], "largest_force_eV_per_angstrom": 0.091, "relaxation_settled": true, "thickest_mixed_layer_angstrom": 4.8, "contact_atoms": 25, "contact_atoms_over_3.6_angstrom_from_the_semiconductors": 4, "structure_from_the_learned_potential": {"lattice_angstrom": [[0.0, 6.324, 0.0], [-9.002, 0.0, 0.0], [-2.522, -0.237, 37.51]], "species": ["Lu", "Lu", "Lu", "Se", "Te", "Lu", "Lu", "Te", "Lu", "Se", "Se", "Se", "Lu", "Lu", "Cd", "Cd", "Te", "Cd", "Te", "Cd", "Se", "Cd", "Se", "Cd", "Cd", "Te", "Cd", "Te", "Se", "Cd", "Se", "Cd", "Cd", "Te", "Cd", "Te", "Se", "Cd", "Se", "Cd", "Cd", "Te", "Cd", "Te", "Se", "Cd", "Se", "Cd", "Cd", "Cd", "Te", "Lu", "Se", "Se", "Lu", "Lu", "Lu", "Te", "Se", "Se", "Lu", "Cd", "Lu", "Lu", "Lu", "Lu", "Lu", "Lu", "Lu", "Lu", "Lu", "Lu", "Lu", "Lu"], "cartesian_positions_angstrom": [[-6.198, 1.884, -17.434], [-3.334, 4.811, -17.345], [-0.345, 0.261, -16.986], [-5.009, 3.444, -15.571], [-6.967, 0.286, -14.986], [-2.525, 2.036, -14.853], [-7.877, 3.585, -14.687], [-1.676, 5.121, -14.574], [-4.537, 5.105, -13.527], [-0.422, 2.022, -12.843], [-4.329, 1.405, -12.682], [-6.659, 4.215, -12.165], [-7.119, 0.715, -11.947], [-2.122, 0.37, -11.492], [-0.258, 4.37, -11.269], [-3.151, 3.935, -10.779], [-6.647, 1.498, -9.16], [-4.444, 5.922, -9.142], [-2.326, 1.724, -8.955], [-8.968, 6.158, -9.041], [-4.54, 4.73, -6.741], [-6.754, 3.215, -6.765], [0.033, 4.759, -6.785], [-2.245, 3.406, -6.599], [-4.501, 6.213, -4.5], [-6.751, 1.58, -4.5], [0.0, 6.213, -4.5], [-2.25, 1.58, -4.5], [-4.501, 4.744, -2.25], [-6.751, 3.273, -2.25], [0.0, 4.744, -2.25], [-2.25, 3.273, -2.25], [-4.501, 6.213, 0.0], [-6.751, 1.58, 0.0], [0.0, 6.213, 0.0], [-2.25, 1.58, 0.0], [-4.501, 4.744, 2.25], [-6.751, 3.273, 2.25], [0.0, 4.744, 2.25], [-2.25, 3.273, 2.25], [-4.501, 6.213, 4.5], [-6.751, 1.58, 4.5], [0.0, 6.213, 4.5], [-2.25, 1.58, 4.5], [-4.36, 4.858, 6.82], [-6.523, 3.452, 6.531], [0.158, 4.703, 6.658], [-1.329, 2.551, 7.016], [-8.896, 0.45, 8.401], [-2.719, 1.024, 9.001], [-6.057, 1.95, 9.17], [-5.019, 5.339, 9.401], [-2.66, 4.043, 10.011], [-7.711, 4.991, 10.286], [-7.403, 1.045, 11.66], [-4.083, 2.262, 11.546], [-0.746, 4.295, 11.957], [-1.349, 1.09, 11.917], [-4.889, 6.02, 12.301], [-8.255, 5.68, 14.168], [-5.856, 1.033, 14.603], [-2.899, 3.232, 14.213], [-5.987, 4.085, 14.078], [-2.762, 6.228, 14.368], [-8.983, 2.082, 14.601], [-4.069, 2.334, 16.674], [-1.318, 4.168, 16.76], [-7.587, 6.123, 17.037], [-7.233, 2.998, 17.284], [-4.354, 5.426, 17.268], [-1.487, 0.969, 17.598], [-5.582, 1.322, 19.335], [-2.896, 3.16, 19.664], [-9.069, 4.802, 19.764]]}, "structure_relaxed_in_r2scan": {"lattice_angstrom": [[0.0, 6.324, 0.0], [-9.002, 0.0, 0.0], [-2.599, -0.301, 37.54]], "species": ["Lu", "Lu", "Lu", "Se", "Te", "Lu", "Lu", "Te", "Lu", "Se", "Se", "Se", "Lu", "Lu", "Cd", "Cd", "Te", "Cd", "Te", "Cd", "Se", "Cd", "Se", "Cd", "Cd", "Te", "Cd", "Te", "Se", "Cd", "Se", "Cd", "Cd", "Te", "Cd", "Te", "Se", "Cd", "Se", "Cd", "Cd", "Te", "Cd", "Te", "Se", "Cd", "Se", "Cd", "Cd", "Cd", "Te", "Lu", "Se", "Se", "Lu", "Lu", "Lu", "Te", "Se", "Se", "Lu", "Cd", "Lu", "Lu", "Lu", "Lu", "Lu", "Lu", "Lu", "Lu", "Lu", "Lu", "Lu", "Lu"], "cartesian_positions_angstrom": [[-6.407, 2.071, -17.489], [-3.219, 4.601, -17.386], [-0.327, 0.346, -17.049], [-5.001, 3.379, -15.567], [-7.098, 0.435, -15.025], [-2.447, 2.384, -14.588], [-7.884, 3.723, -14.652], [-1.585, 5.32, -14.62], [-4.538, 5.536, -14.138], [-0.332, 2.063, -12.669], [-4.25, 1.386, -12.551], [-6.515, 4.469, -12.284], [-6.908, 0.85, -11.997], [-2.055, 0.187, -11.544], [-0.784, 3.864, -10.584], [-3.753, 4.084, -11.487], [-6.589, 1.368, -9.128], [-4.216, 5.746, -9.187], [-2.09, 1.756, -9.05], [-8.939, 6.068, -9.051], [-4.527, 4.701, -6.692], [-6.739, 3.174, -6.832], [0.052, 4.714, -6.72], [-2.249, 3.365, -6.651], [-4.501, 6.213, -4.5], [-6.751, 1.58, -4.5], [0.0, 6.213, -4.5], [-2.25, 1.58, -4.5], [-4.501, 4.744, -2.25], [-6.751, 3.273, -2.25], [0.0, 4.744, -2.25], [-2.25, 3.273, -2.25], [-4.501, 6.213, 0.0], [-6.751, 1.58, 0.0], [0.0, 6.213, 0.0], [-2.25, 1.58, 0.0], [-4.501, 4.744, 2.25], [-6.751, 3.273, 2.25], [0.0, 4.744, 2.25], [-2.25, 3.273, 2.25], [-4.501, 6.213, 4.5], [-6.751, 1.58, 4.5], [0.0, 6.213, 4.5], [-2.25, 1.58, 4.5], [-4.313, 4.821, 6.764], [-6.523, 3.483, 6.52], [0.166, 4.736, 6.654], [-1.384, 2.622, 7.104], [-8.853, 0.529, 8.405], [-2.68, 0.827, 8.965], [-6.063, 1.888, 9.061], [-5.033, 5.28, 9.356], [-2.614, 3.984, 9.912], [-7.725, 4.985, 10.224], [-7.385, 1.023, 11.592], [-4.064, 2.189, 11.399], [-0.742, 4.324, 11.914], [-1.349, 1.076, 11.934], [-4.85, 5.97, 12.185], [-8.126, 5.741, 13.98], [-5.816, 1.004, 14.493], [-2.938, 3.12, 14.19], [-5.974, 4.029, 13.943], [-2.817, 6.163, 14.422], [-8.958, 2.042, 14.585], [-4.211, 2.39, 16.712], [-1.398, 4.058, 16.764], [-7.687, 5.982, 16.811], [-7.315, 2.843, 17.334], [-4.469, 5.5, 17.305], [-1.588, 0.874, 17.538], [-5.863, 1.105, 19.563], [-2.942, 3.164, 19.596], [-8.968, 4.924, 19.762]]}}], "notes_on_the_results": {"notes": ["in cell 1 the two interfaces together are rich in the semiconductor's anions, as the search could choose among a face's endings and add atoms; a real contact with fewer to draw on could have another barrier", "at electron barriers under 0.14 eV the Fermi level is inside r²SCAN's own conduction band, whose electrons may hold the barrier up", "in its cell the two crystals have mixed, so the interface isn't abrupt: the barrier there is that of the mixed layer found, and not of the contact's own crystal and face, and the interface energy includes the heat of that reaction, as far as this thin cell and short search let it go", "the search could add or remove atoms at the chemical potentials given, as if from a reservoir, and the interface energy includes what that gained; had the two crystals been their only source, with pure elements left over or the alloy's proportions shifted, the same cells would give −2.20 J/m², or less if those elements reacted in turn"]}, "run_times": ["structure search with the learned potential PET-MAD, 7 runs (74 to 167 atoms): 543 to 1,020 s each on 16 vCPUs (AMD EPYC).", "r²SCAN relaxation in our DFT code (74 atoms): 583 s on 16 vCPUs (AMD EPYC).", "r²SCAN single point in our DFT code (74 atoms): 436 s on 16 vCPUs (AMD EPYC)."]}